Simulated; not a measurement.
{"film": "amorphous In–Ga–Zn oxide (In:Ga:Zn = 3:1:1)", "defect": "an oxygen vacancy", "method": "Plane-wave PAW DFT in VASP 6.6.1, with the potentials In_d, Ga_d_GW, Zn, O and H, at 450 eV, in a periodic amorphous cell of about 72 metal atoms, made self-consistent at the one k-point (¼, ¼, ¼). Each run begins with a rough one in PBEsol, which in a charged cell gives a BRMIX warning, as it starts from neutral atoms. Every run is a single point at a structure that r²SCAN relaxed in our DFT code, in a cell that a learned potential had quenched. A defect's structure is a minimum from a search about one site. It needn't be the lowest there, nor its charge the stable one. The cell has one defect for about 100 O, and a uniform background cancels any charge. Its O are matched to the perfect film's by the least movement, which also names any vacant site, and a distance from the defect is from the nearest of that site and its H. The O K edge is the absorption of X-rays by one O's 1s electron, in the dipole approximation, as the mean of three polarisations. The cell is made self-consistent, without spin, with a whole 1s electron or half of one taken from that O and from the cell, in the meta-GGA r²SCAN or LAK. With that density held, the empty levels are found at four special k-points. A line's energy is its level, plus the cost in total energy of the whole hole in the same functional, plus one constant for each method, which puts crystalline ZnO's highest peak at 537.6 eV, the median of seven published spectra, which span 1.1 eV. Lines are Gaussians, 1 eV wide at half height, and there are no vibrations or excitations of a second electron. Everything is for 528 to 548 eV. The edge is where the cross-section first reaches 0.25 Mb, the mean energy is weighted by it, and a peak is a maximum that stands out by 3% of the highest. An initial-state shift is the depth of r²SCAN's 1s level with no hole, less the mean in the perfect cell. For that, the levels of the half of the atoms that lie furthest from the defect are aligned with the perfect cell's. The O is the hydroxyl's, or at a vacancy the one within 4 Å whose level the vacancy changes most, up or down. It's compared with the O at the same site of the perfect film. A film's spectrum would be the mean over all its O. In, Ga and Zn count as bonded to O within 2.65, 2.35 and 2.5 Å, and to H within 2.45, 2.2 and 2.25, and H to O within 1.3.", "film's_making": "The film is modelled by 8 cubic, periodic and stoichiometric cells of 168 atoms, with no surface and no hydrogen of their own. A learned potential cooled each from a melt, at 10 K/ps from 1,900 to 700 K, at no pressure. r²SCAN relaxed the cells to zero pressure, though a cube keeps a shear stress of about 1 GPa, and aged them: it put a vacancy (neutral, and +2) or a proton at each O, or a hydride beside each metal atom, relaxed, undid that and relaxed again, and kept any form that was over 0.04 eV lower with no O–O or metal–metal bond. A wider search can still find lower ones. A sputtered or ALD film isn't made so, and its structure may differ.", "known_errors": "At three sites in r²SCAN with a whole hole, a 3×3×3 mesh in place of the four k-points changed the cross-section by 1% on average, and moved the edge and peaks by at most 0.1 eV, though a faint peak can come or go. No larger cell was tried, and no second code has repeated a spectrum.", "lab_check": "Six measured peaks of crystalline β-Ga₂O₃, In₂O₃ and Mg(OH)₂ were compared with our nearest ones. On the scale that we had fixed beforehand, from the highest peaks of ZnO and MgO, r²SCAN's with a whole hole were 1.0 eV off on average, or 30% of the peaks' spacing, which misses our bar of 15%. That matched different peaks of MgO, so after seeing the spectra we set the scale here on ZnO alone. On it the miss is 0.5 eV (15%) with a whole hole in either functional, which is no fresh test. Half a hole does as well on the oxides, but gives no separate first peak in the hydroxide. The heights weren't checked, and we found no measured spectrum of a film like these or of a defect.", "series": "O K edges: oxygen vacancies in amorphous In–Ga–Zn oxide (In:Ga:Zn = 3:1:1)", "cell": {"name": "cell 1, site 127", "atoms_with_no_defect": "In42 Ga14 Zn14 O98", "side_Å": 13.01, "film's_density_g/cm³": 6.27}, "charge": "0", "metals_about_the_vacant_site_in_the_perfect_film": "InGa2", "atoms_within_4_Å_of_the_defect_or_described_below,_by_their_numbers_in_this_cell,_xyz_in_Å": "the vacant site: 0.00 0.00 0.00; Ga 46: 1.54 0.29 0.01; In 5: -0.36 -1.58 0.32; O 127: 0.82 2.06 -0.79; Ga 51: -0.65 1.49 -1.79; O 120: -2.20 1.14 -0.90; Zn 60: -2.28 0.87 1.02; O 148: -2.36 -1.10 0.84; O 115: -0.89 1.87 1.95; O 160: 0.01 0.18 -2.86; O 126: 2.00 1.39 1.52; O 139: 2.51 -1.61 0.66; O 81: -1.50 -2.12 -1.66; O 90: 2.78 0.04 -1.42; In 15: 0.51 3.19 1.04; In 13: 0.55 1.05 3.25; In 16: -3.16 -0.75 -1.19; O 157: 0.07 -2.65 2.41; O 163: 0.09 -3.66 0.05; O 94: 1.61 -0.79 3.54", "about_this_form": ["A wider search in r²SCAN has since found a lower form at this site and charge."], "O": "atom 127", "is": "the most changed O within 4 Å", "neighbours_(and_how_many_O_each_metal_has)": "Ga at 1.86 Å (4 O), Ga at 2.06 Å (4 O), In at 2.18 Å (6 O), In at 2.33 Å (6 O)", "from_the_defect_Å": 2.35, "in_the_perfect_film": "Ga at 1.91 Å (5 O), Ga at 2.08 Å (5 O), In at 2.18 Å (6 O), In at 2.19 Å (6 O)", "moved_from_there_Å": 0.19, "initial-state_shift_in_r²SCAN_eV": 0.57, "of_which_the_change_from_the_perfect_film_eV": 0.37, "absorption_in_the_perfect_film": {"cross-section_in_Mb_at_every_0.5_eV_from_528_eV": {"r²SCAN, whole hole": "0.00 0.00 0.00 0.00 0.00 0.00 0.02 0.05 0.13 0.24 0.38 0.63 1.03 1.22 1.10 0.86 0.60 0.54 0.70 0.86 0.90 0.98 1.05 0.99 0.90 0.75 0.57 0.45 0.37 0.32 0.31 0.30 0.25 0.22 0.22 0.23 0.25 0.26 0.27 0.27 0.28", "r²SCAN, half a hole": "0.00 0.00 0.00 0.00 0.00 0.02 0.05 0.10 0.17 0.24 0.35 0.58 0.90 1.12 1.12 0.89 0.65 0.66 0.81 0.90 0.99 1.12 1.20 1.24 1.26 1.11 0.85 0.67 0.53 0.45 0.42 0.36 0.31 0.28 0.27 0.28 0.30 0.31 0.30 0.31 0.32", "LAK, whole hole": "0.00 0.00 0.00 0.00 0.00 0.00 0.02 0.06 0.13 0.23 0.36 0.60 1.00 1.21 1.10 0.85 0.58 0.51 0.67 0.82 0.85 0.93 1.00 0.94 0.87 0.75 0.58 0.45 0.38 0.33 0.31 0.29 0.25 0.22 0.21 0.22 0.24 0.26 0.27 0.27 0.28"}, "peaks_in_eV_(and_Mb)": {"r²SCAN, whole hole": "534.5 (1.22), 539.0 (1.05)", "r²SCAN, half a hole": "534.7 (1.15), 539.8 (1.26)", "LAK, whole hole": "534.5 (1.21), 539.0 (1.00)"}, "edge_eV": {"r²SCAN, whole hole": 532.55, "r²SCAN, half a hole": 532.56, "LAK, whole hole": 532.59}, "mean_energy_eV": {"r²SCAN, whole hole": 538.48, "r²SCAN, half a hole": 538.83, "LAK, whole hole": 538.49}}, "absorption_with_the_defect": {"cross-section_in_Mb_at_every_0.5_eV_from_528_eV": {"r²SCAN, whole hole": "0.00 0.00 0.00 0.00 0.00 0.00 0.02 0.06 0.11 0.24 0.47 0.77 1.10 1.19 0.96 0.77 0.77 0.73 0.72 0.83 0.97 1.00 1.03 0.97 0.77 0.58 0.45 0.39 0.35 0.31 0.27 0.25 0.22 0.19 0.19 0.20 0.22 0.24 0.25 0.25 0.25", "r²SCAN, half a hole": "0.00 0.00 0.00 0.00 0.01 0.03 0.06 0.09 0.17 0.28 0.44 0.71 1.02 1.13 0.97 0.83 0.81 0.77 0.81 0.99 1.12 1.23 1.36 1.30 1.06 0.83 0.68 0.56 0.48 0.40 0.34 0.31 0.26 0.24 0.24 0.25 0.27 0.28 0.27 0.27 0.27", "LAK, whole hole": "0.00 0.00 0.00 0.00 0.00 0.01 0.03 0.06 0.12 0.25 0.44 0.73 1.08 1.19 0.95 0.77 0.75 0.70 0.68 0.79 0.91 0.95 0.99 0.94 0.75 0.57 0.45 0.39 0.35 0.31 0.27 0.24 0.21 0.19 0.19 0.20 0.21 0.24 0.24 0.25 0.25"}, "peaks_in_eV_(and_Mb)": {"r²SCAN, whole hole": "534.3 (1.21), 539.1 (1.03)", "r²SCAN, half a hole": "534.4 (1.13), 539.1 (1.37)", "LAK, whole hole": "534.4 (1.20), 539.1 (0.99)"}, "edge_eV": {"r²SCAN, whole hole": 532.52, "r²SCAN, half a hole": 532.36, "LAK, whole hole": 532.51}, "mean_energy_eV": {"r²SCAN, whole hole": 538.22, "r²SCAN, half a hole": 538.51, "LAK, whole hole": 538.22}}, "change_from_the_perfect_film_eV": {"edge": {"r²SCAN, whole hole": -0.03, "r²SCAN, half a hole": -0.2, "LAK, whole hole": -0.07}, "mean energy": {"r²SCAN, whole hole": -0.26, "r²SCAN, half a hole": -0.32, "LAK, whole hole": -0.28}}, "run_times": ["r²SCAN ground state, with core levels and field gradients, in VASP, 2 runs (167 to 168 atoms): 529 to 650 s each on 16 vCPUs (Intel Xeon).", "r²SCAN single point with a core hole, and its absorption at that density, in VASP, 2 runs (167 to 168 atoms): 2,163 to 2,434 s each on 16 vCPUs (AMD EPYC, Intel Xeon).", "r²SCAN single point with half a core hole, and its absorption at that density, in VASP, 2 runs (167 to 168 atoms): 1,431 to 2,047 s each on 16 vCPUs (AMD EPYC, Intel Xeon).", "LAK single point with a core hole, and its absorption at that density, in VASP, 2 runs (167 to 168 atoms): 2,439 to 2,782 s each on 16 vCPUs (AMD EPYC).", "LAK ground state, with core levels and field gradients, in VASP, 2 runs (167 to 168 atoms): 517 to 913 s each on 16 vCPUs (Intel Xeon)."]}